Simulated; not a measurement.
{"formula": "CrMoO4F", "space_group": "P4/nmm", "property": "surface energy and band edges", "of": {"face": "(1 0 1)", "termination": "half a plane of O, with half a plane of F at 0.73 Å, half a plane of O at 1.47 Å and Mo at 1.58 Å beneath it as cut"}, "method": {"name": "r²SCAN+U (U = 1 eV on Cr and 2.7 eV on Mo) on a slab, with HSE06 for the band edges that are marked so", "program": "dft", "known_error": "Magnets with a gap are untested, and on ten faces of other crystals ionisation energies were on average 0.8 eV too low in r²SCAN and 0.4 eV off in HSE06, and up to 1.7 and 1.1 too low. No slab in those tests had a U."}, "notes": ["The slab was started in the crystal's magnetic order, and no other was tried at the face.", "The band edges are the crystal's own, and leave out the face's states in the gap.", "The moments are sizes, for each element's outermost atoms, however deep those lie. Each is within a sphere whose radius is about 0.4 of its atom's shortest bond, so a change in that bond at the face changes the value by that alone.", "The cut isn't flat, but goes round some atoms.", "The cut breaks 3.7 Cr–F (1.97 Å) and 3.7 Cr–O (1.95 Å) bonds per nm², for the two new faces together.", "With a U, the d or f electrons at a face may have several states, and no other was sought.", "The slab is bare and stoichiometric. A learned potential (PET-OMat) chose its cut and starting positions, from which r²SCAN+U relaxed it, with its middle held. A reconstruction may have been missed.", "The remaining notes are on the crystal's structure and ground state.", "In our tests on oxides, the gap in r²SCAN with a U missed measured ones by 0.5 eV on average, and was about as often too wide as too narrow.", "r²SCAN+U can choose the wrong magnetic order, or give one to a crystal that really has none."], "caution": "Some of these results are doubtful; see the notes after them.", "values": {"surface_energy_J_per_m2": 0.74, "ionisation_energy_eV": 8.42, "electron_affinity_eV": 5.86, "ionisation_energy_hse06_eV": 9.43, "electron_affinity_hse06_eV": 5.56, "gap_at_face_eV": 1.6, "filled_surface_states_above_valence_top_eV": 0.53, "empty_surface_states_below_conduction_bottom_eV": 0.43, "tensile_surface_stress_averaged_over_directions_N_per_m": 0.5, "outer_atoms_move_out_from_slab_middle_A": {"O": 0.07}, "moment_within_spheres_of_topmost_atoms_μB": {"Cr": 2.27}, "their_moment_within_spheres_in_the_crystal_μB": {"Cr": 2.38}}, "structure": {"origin_choice": 2, "cell": {"a": 6.824, "c": 3.941}, "sites": [["Cr", "2c", 0.25, 0.25, 0.252], ["Mo", "2a", 0.75, 0.25, 0], ["O", "8i", 0.25, 0.5352, 0.2492], ["F", "2c", 0.25, 0.25, 0.7513]], "relaxed_in": "r²SCAN+U (U = 1 eV on Cr and 2.7 eV on Mo)", "starting_structure": "a calculated one from the Open Quantum Materials Database", "slab": {"atoms": 168, "thickness_A": 20.5, "surface_cell": {"a": 7.88, "b": 13.65, "gamma": 90.0}}}, "ground_state": {"method": "r²SCAN+U", "program": "dft", "energy_above_hull_meV_per_atom": 21, "magnetic_order": "antiferromagnetic"}, "notes_on_the_results": {"notes": ["The surface stress isn't converged with thickness: a thinner slab gives 1.1 N/m.", "Another cut of this face gives 0.77 J/m²."]}, "run_times": {"this_property": ["The learned potential PET-OMat, first guess at the structure, which DFT may not use (28 atoms): 11 s on 4 vCPUs (Intel Xeon).", "The learned potential PET-OMat, screening and relaxations of candidate slabs, 5 runs: from 13 s (at most 96 atoms) to 27 min (at most 200 atoms, 8 faces) on 16 vCPUs (AMD EPYC), summing to 43 min.", "r²SCAN+U relaxation in a fixed cell, 8 runs (spin-polarised, cell with vacuum): from 58 s (84 atoms, 4 k-points, 5 steps) to 7.3 min (168 atoms, 6 k-points, 7 steps) on 16 vCPUs, summing to 30 min.", "r²SCAN+U single point, 14 runs (spin-polarised): from 16 s (28 atoms, 48 k-points) to 3.2 min (168 atoms, 6 k-points, cell with vacuum) on 16 vCPUs (AMD EPYC), summing to 17 min.", "r²SCAN+U single point (28 atoms, 36 k-points, spin-polarised): 27 s on 4 vCPUs (AMD EPYC).", "r²SCAN+U single point with band energies, 4 runs (spin-polarised, cell with vacuum): from 2.1 min (84 atoms, 9 k-points, bands at 20 k-points) to 7.8 min (168 atoms, 6 k-points, bands at 17 k-points) on 16 vCPUs (AMD EPYC), summing to 19 min.", "r²SCAN+U single point with band energies (28 atoms, 3×3×3 k-mesh, bands at 1 k-point, spin-polarised): 23 s on 4 vCPUs (AMD EPYC).", "HSE06 single point with band energies (28 atoms, 3×3×3 k-mesh, bands at 2 k-points, spin-polarised): 67 s on 16 vCPUs (AMD EPYC).", "HSE06 single point, 4 runs (spin-polarised, cell with vacuum): from 1.8 min (56 atoms, 4 k-points) to 5.1 min (84 atoms, 4 k-points) on 16 vCPUs (AMD EPYC), summing to 16 min.", "Together these used 34 vCPU-hours.", "These runs were for 4 cuts of its faces together."]}}